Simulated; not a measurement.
{"formula": "LaPd", "space_group": "Pnma", "property": "electric field gradients and quadrupole couplings", "method": {"name": "r²SCAN", "program": "our DFT code", "known_error": "In our tests on 74 crystals, 83 quadrupole couplings of various elements lay typically 10% from the measured ones, and within 25% four times in five, though small ones can be far off."}, "notes": ["The gradients are for atoms at rest. Vzz is the tensor's principal value of largest size. A coupling is the size of eQVzz/h, for the isotope's tabulated quadrupole moment Q (Stone, IAEA, INDC(NDS)-0833, 2021).", "The gradient at Pd is what is left of large parts that cancel. In our repeats of gradients over 0.3 × 10²¹ V/m² that passed our other checks, our DFT code's and VASP's sizes differed by over a quarter at 3 of 36 sites of Pd and 12 of 55 of Pt."], "caution": "Some of these results are doubtful; see the notes after them.", "values": {"sites": {"La": {"Vzz_1e21_V_per_m2": 8.24, "asymmetry": 0.25, "Vzz_axis": "at 19° to its shortest bond (to Pd)", "isotope": "139La", "quadrupole_coupling_size_MHz": 41.0, "highest_NQR_line_MHz": 8.74}, "Pd": {"Vzz_1e21_V_per_m2": -6.14, "asymmetry": 0.53, "isotope": "105Pd", "quadrupole_coupling_size_MHz": 97.9, "highest_NQR_line_MHz": 28.0}}}, "structure": {"cell": {"a": 7.474, "b": 4.737, "c": 5.771}, "sites": [["La", "4c", 0.1858, 0.25, 0.1445], ["Pd", "4c", 0.0427, 0.25, 0.6538]], "relaxed_in": "r²SCAN", "starting_structure": "a calculated one from the Alexandria database"}, "ground_state": {"method": "r²SCAN", "program": "our DFT code", "energy_above_hull_meV_per_atom": 0, "magnetic_order": "none"}, "notes_on_the_results": {"notes": ["At Pd, a coarser mesh of k-points may change the gradient by up to a quarter, or by 0.04 × 10²¹ V/m² where it is small."]}, "run_times": {"this_property": ["Our DFT code, r²SCAN single point with electric field gradients, 2 runs (8 atoms): 16 s (924 k-points) and 22 s (1,920 k-points) on 16 vCPUs (AMD EPYC)."]}}